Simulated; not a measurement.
{"formula": "Na2HoWO4(PO4)", "space_group": "Ibca", "property": "Bader charges", "method": {"name": "r²SCAN, with Bader's analysis of the density", "program": "our DFT code", "known_error": "In our tests on ten compounds of lanthanides with 4f in the core, our DFT code's charge on the lanthanide was 0.03 to 0.08 e higher than VASP's, and no other element's differed by more."}, "notes": ["Sites are numbered by element in the order of the structure's list, and are given only where an element's atoms differ by 0.05 e or more.", "A Bader charge is not an oxidation state: in a salt it's usually smaller, and in an alloy it also counts how the atoms share the space.", "Our own script averages the atoms' charges, and gives any maximum of the density on a bond between two like atoms of a non-metal or metalloid to those atoms.", "The values leave out spin–orbit coupling.", "The remaining notes are on the crystal's structure and ground state.", "Ho is calculated as trivalent, with its 4f electrons held in the core, so their moment and levels are left out. Its PAW file is pslibrary's, regenerated with an added f projector that was set by agreement with VASP.", "The gap in r²SCAN is usually too narrow, but the 4f levels that are left out, above all Pr's and Tb's, can really lie inside a wide gap, and make the real one narrower still.", "The ground state's values with spin–orbit coupling are our DFT code's without it, plus the changes that VASP finds in r²SCAN, since our DFT code can't add it with our PAW files that hold 4f electrons in the core."], "structure": {"cell": {"a": 6.85, "b": 12.046, "c": 17.971}, "sites": [["Na", "16f", 0.0064, 0.053, 0.1543], ["Ho", "8d", 0.25, 0.3211, 0], ["W", "8e", 0, 0.25, 0.3223], ["P", "8d", 0.25, 0.0682, 0], ["O", "16f", 0.0397, 0.1293, 0.7684], ["O", "16f", 0.0743, 0.1479, 0.0068], ["O", "16f", 0.2114, 0.227, 0.379], ["O", "16f", 0.2399, 0.0079, 0.5684]], "relaxed_in": "r²SCAN", "starting_structure": "a calculated one from the Materials Project"}, "values": {"mean_charges_e": {"Na": 0.91, "Ho": 2.29, "W": 2.94, "P": 3.88, "O": -1.37}, "charges_of_unlike_sites_e": {"O1": -1.14, "O2": -1.57, "O3": -1.17, "O4": -1.58}, "mean_basin_volumes_Å3": {"Na": 9.8, "Ho": 12.2, "W": 11.7, "P": 2.7, "O": 17.2}}, "ground_state": {"method": "r²SCAN", "program": "our DFT code", "energy_above_hull_meV_per_atom": 24, "magnetic_order_without_4f_moments": "none"}, "run_times": {"this_property": ["Our DFT code, r²SCAN single point with Bader charges (52 atoms, 72 k-points): 44 s on 16 vCPUs (AMD EPYC)."]}}